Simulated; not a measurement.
{"formula": "V5Cr4Fe", "space_group": "P4/mmm", "property": "magnetic moments under pressure", "method": {"name": "r²SCAN, from cells of slightly less and more volume with the shape and atoms relaxed, at 0 K", "program": "dft", "known_error": "In our tests of r²SCAN on three strongly magnetic metals, the net moment's fall with pressure was within 12% of the measured one in two of them, but three times too small in YFe₂, and in 29 crystals whose d ln m/d ln V was 1 or more, another meta-GGA found no magnetic order in half, and typically differed by a factor of two in the rest."}, "notes": ["r²SCAN can give V, Cr or Mn moments that are too large, or that the real metal lacks, and may then make it far too soft. In one test, on ten metals in which a third or more of the atoms were of those elements and had at least 1 μB, three bulk moduli were 24 to 43% below the measured ones, and the rest within 18%.", "The remaining notes are on the crystal's structure and ground state.", "r²SCAN puts the magnetic metals Cr, Fe and Co too low in energy beside many of their compounds, so one that has been made can seem unstable, most of all where that element is among its competing phases.", "r²SCAN can give a metal moments that are too large, or that the real one lacks, and can choose the wrong order."], "values": {"log_moment_slope_with_log_volume": 3.45, "hydrostatic_bulk_modulus_GPa": 134}, "structure": {"cell": {"a": 2.947, "c": 14.618}, "sites": [["V", "1a", 0, 0, 0], ["V", "2g", 0, 0, 0.2003], ["V", "2g", 0, 0, 0.4005], ["Cr", "2h", 0.5, 0.5, 0.1007], ["Cr", "2h", 0.5, 0.5, 0.3024], ["Fe", "1d", 0.5, 0.5, 0.5]], "relaxed_in": "r²SCAN", "starting_structure": "a calculated one from the Open Quantum Materials Database"}, "ground_state": {"method": "r²SCAN", "program": "dft", "energy_above_hull_meV_per_atom": 14, "magnetic_order": "ferrimagnetic"}, "notes_on_the_results": {"notes": ["With 2% less and more volume (steps of 0.02 in ln V), and the shape and atoms relaxed, in the same magnetic order, the pressure changes by +2.82 and −2.55 GPa, which is a bulk modulus of 134 GPa. Each 1% of volume changes a by 0.34% and c by 0.32%.", "The integral of the spin density's size, which is 1.62 μB per atom, changes by −7.04% when squeezed and by +6.76% when stretched, so d ln m/d ln V is 3.45. The net moment changes by −0.043 and +0.042 μB per formula unit."]}, "run_times": {"this_property": ["r²SCAN relaxation in a fixed cell, 5 runs (10 atoms, 676 k-points, spin-polarised): from 14 s (1 step) to 46 s (4 steps) on 16 vCPUs (Intel Xeon), summing to 2.2 min."]}}